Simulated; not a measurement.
{"formula": "IrS2", "space_group": "Pnma", "property": "vacancy", "of": {"defect": "S vacancy", "site": ["S", "4c", 0.4914, 0.25, 0.723], "charge": 0}, "method": {"name": "r²SCAN supercell, relaxed in a fixed cell", "program": "dft", "known_error": "In 25 pure metals the vacancy's energy was 0.3 eV from the measured one on average and up to 1.1 eV off, and five vacancies other than O's in compounds with a gap were 0.2 to 1.1 eV too low; no alloy or metallic compound was checked, and of magnetic compounds only two oxides, whose O vacancies were 0.3 and 0.9 eV too high."}, "notes": ["It is in a supercell of 96 atoms that repeats every 9.1 Å.", "In the compound the chemical potential of S is at most its element's, and wherever it is lower, the vacancy costs less by as much.", "Only the neutral defect was calculated, though in a crystal with a gap a charged one may cost less.", "An element's sites are numbered in the order in which the structure lists them.", "The values leave out spin–orbit coupling."], "caution": "The crystal's structure or ground state is in some doubt; see the notes after the results.", "values": {"formation_energy_with_its_atom_put_in_its_element_eV": 2.36, "the_same_with_no_atom_moved_eV": 2.54, "element_as": "orthorhombic S₈ (space group Fddd)", "change_of_net_moment_muB": 0.0}, "structure": {"cell": {"a": 19.949, "b": 3.58, "c": 5.655}, "sites": [["Ir", "4c", 0.0773, 0.25, 0.0733], ["Ir", "4c", 0.3038, 0.25, 0.0588], ["S", "4c", 0.1237, 0.25, 0.4531], ["S", "4c", 0.2633, 0.25, 0.6792], ["S", "4c", 0.3591, 0.25, 0.4366], ["S", "4c", 0.4914, 0.25, 0.723]], "relaxed_in": "r²SCAN", "starting_structure": "a measured one from the Crystallography Open Database"}, "ground_state": {"method": "r²SCAN", "program": "dft", "energy_above_hull_meV_per_atom": 0, "magnetic_order": "none"}, "notes_on_the_results": {"notes": ["Of the sites that DFT relaxed, the cheapest is S4.", "Relaxing moves the nearest atoms: 3 Ir by under 0.01 Å on average.", "The crystal's gap in r²SCAN is 0.63 eV, and the vacancy leaves no level deep in it, and no free electrons or holes. Its filled levels lie in the valence band or near it, so any electrons that it frees lie that low, which doesn't rule out a deep donor.", "A learned potential (PET-OMat) gave DFT its first guesses, and found no other low minimum by pushing the atoms around this vacancy. Also relaxed: S3, 0.43 eV higher (its largest move is S's 0.17 Å); S1, 0.52 eV higher (its largest move is S's 0.08 Å); S2, 0.93 eV higher (its largest move is S's 0.14 Å).", "The remaining notes are on the crystal's structure and ground state.", "Only estimates put some other structures of this formula higher, so one may still be lower. They rest partly on stored DFT results in the DFT code's r²SCAN, and partly on a structure that a learned potential relaxed, and DFT didn't.", "At its size, the gap in r²SCAN is typically 20 to 40% too narrow, by our tests, and can be under half the real one."]}, "run_times": {"this_property": ["The learned potential PET-OMat, relaxations of a supercell with a vacancy (95 atoms, 4 defect positions): 48 s on 16 vCPUs (Intel Xeon).", "r²SCAN relaxation in a fixed cell, 5 runs (8 k-points): from 42 s (95 atoms, 5 steps) to 61 s (95 atoms, 6 steps) on 16 vCPUs (AMD EPYC), summing to 4.2 min.", "r²SCAN single point, 13 runs (95 atoms): from 26 s (8 k-points) to 99 s (32 k-points) on 16 vCPUs (AMD EPYC), summing to 12 min.", "r²SCAN single point (24 atoms, 32 k-points): 17 s on 4 vCPUs (AMD EPYC).", "Together these used 4.6 vCPU-hours.", "Its runs, timed or not, include those on the perfect crystal, but not any shared ones behind its element's energy."]}}